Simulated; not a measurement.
{"formula": "FeCoGeSi", "space_group": "P2_1", "property": "magnetic ground state among collinear orders", "method": {"name": "r²SCAN", "program": "dft", "known_error": "On metals of V to Ni other than oxides and halides in our tests, it told rightly whether a magnet has a net moment or is an antiferromagnet in 82 of 96, made strong magnets' net moments 14% too large on average, and gave moments to 13 of 22 that have no magnetic order. Its competing phases and elements may have used any of our builds. Put on one zero, their energies agreed within 0.13 meV per atom in nine of ten, but about one magnetic run in fifty ended in another state."}, "notes": ["The moments are spins alone, and a site's is that within a sphere whose radius is about 0.4 of its atom's shortest bond.", "The polarisation is averaged over about 0.1 eV.", "Moments that are too large can reverse the polarisation's sign, as they do in iron.", "r²SCAN puts the magnetic metals Cr, Fe and Co too low in energy beside many of their compounds, so one that has been made can seem unstable, most of all where that element is among its competing phases.", "In our tests r²SCAN made most magnetic metals' net moments too large, a few by over half. A weak moment can be several times too large, and even a large one may not be real."], "caution": "Some of these results are doubtful; see the notes after them.", "values": {"magnetic_order": "ferromagnetic", "kind_of_order_is_decided_in_this_method": false, "net_moment_μB_per_formula_unit": 1.36, "magnetisation_T": 0.34, "site_moments_μB": {"Fe": 1.23, "Co": 0.39, "Ge": -0.05, "Si": -0.05}, "spin_polarisation_at_fermi_level_percent": 5, "list_of_orders": [{"order": "parallel spins", "energy_meV_per_magnetic_atom": 0}, {"order": "spins opposed in none of the Fe–Fe pairs at 2.76 Å, all at 4.15 Å and all at 4.28 Å (1.5 μB on Fe and no moment on Co)", "energy_meV_per_magnetic_atom": 4.3}, {"order": "spins opposed in none of the Fe–Fe pairs at 2.76 Å, all at 4.15 Å and none at 4.28 Å (1.5 μB on Fe and 0.1 μB on Co)", "energy_meV_per_magnetic_atom": 6.5}, {"order": "spins opposed in all of the Co–Fe pairs at 2.74 Å, all of the Fe–Fe pairs at 2.76 Å, all at 4.15 Å and none at 4.28 Å (0.9 μB on Fe)", "energy_meV_per_magnetic_atom": 206}]}, "structure": {"cell": {"a": 4.531, "b": 4.489, "c": 4.526, "beta": 90.67}, "sites": [["Fe", "2a", 0.1314, 0, 0.3826], ["Co", "2a", 0.3606, 0.2722, 0.894], ["Ge", "2a", 0.3415, 0.4794, 0.407], ["Si", "2a", 0.1564, 0.7972, 0.914]], "relaxed_in": "r²SCAN", "starting_structure": "a calculated one, made by putting other elements into a structure from the Materials Project or the Crystallography Open Database and relaxing it with the learned potential PET-OMat"}, "ground_state": {"method": "r²SCAN", "program": "dft", "energy_above_hull_meV_per_atom": 146}, "notes_on_the_results": {"notes": ["By their coarse meshes of k-points, the list's energies can be several meV off.", "The magnetic order is undecided, since the lowest states are too close to rank with confidence. One of them has opposed spins and no net moment, and the values are for another.", "This is the lowest state found from 23 collinear starts. The list's distances and energies, per Fe, are from rougher runs with fewer k-points, on the structure relaxed from parallel spins. With the two compared states relaxed and with the full k-points, the best other state (spins opposed in none of the Fe–Fe pairs at 2.76 Å, all at 4.15 Å and none at 4.28 Å) lies 0.3 meV per Fe higher. The list leaves out further states, from +11.8 up."]}}